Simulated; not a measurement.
{"formula": "MgMnCu4", "space_group": "F-43m", "property": "orbital make-up of the electronic states", "method": {"name": "r²SCAN, with Löwdin's projections of the states", "program": "our DFT code", "known_error": "In our tests on 61 crystals, our DFT code and VASP agreed within 0.05 eV on a centre and 1 point on a share nine times in ten, but another choice of orbitals often changes a share by 10 to 60% of itself, and typically moves a centre by 0.1 eV, or by 0.3 for an early metal's d and 0.7 for a metal's p."}, "notes": ["Our DFT code projects the states on free atoms' orbitals, made orthogonal by Löwdin's method, and our own script averages over energy, so counts and shares are approximate.", "A shell's centre is the mean energy of the middle 80% of its filled states, over all its element's atoms, and its marks are the means around their 10% and 90% points. Its count includes its share of the bonds, so a formally empty shell has one too.", "Energies are from the Fermi level, and states are counted down to −12 eV. A shell may have gaps between its marks, so its centre is a mean and needn't be a level. Weight in a distant band can pull a mark far out, and the centre too.", "Densities of states are of both spins, and are converged to about 5%, except beside narrow peaks and in dips. Those at the Fermi level are averaged over about 0.1 eV, so beside a steep edge they take in its tail.", "The remaining notes are on the crystal's structure and ground state.", "r²SCAN can give a metal moments that are too large, or that the real one lacks, and can choose the wrong order."], "caution": "Some of these results are doubtful; see the notes after them.", "values": {"filled_shells": {"Mn 3d": {"electrons_per_atom": 5.5, "centre_eV": -3.52, "lower_mark_eV": -4.8, "upper_mark_eV": -1.8}, "Cu 3d": {"electrons_per_atom": 9.8, "centre_eV": -3.2, "lower_mark_eV": -4.5, "upper_mark_eV": -2.0}}, "states_at_the_fermi_level_per_eV_per_atom": 0.44, "mean_states_per_eV_per_atom_in_ranges_from_the_fermi_level": {"−1.5 to 0 eV": 0.38, "−0.3 to 0 eV": 0.45, "0 to 0.3 eV": 0.39, "0 to 1.5 eV": 0.47}, "shares_at_the_fermi_level_percent": {"Cu 3d": 18, "Mn 3d": 17, "the rest": 65}, "states_at_the_fermi_level_per_eV_per_atom_of_its_element": {"Mn 3d": 0.45, "Cu 3d": 0.11}}, "structure": {"cell": {"a": 6.869}, "sites": [["Mg", "4a", 0, 0, 0], ["Mn", "4c", 0.25, 0.25, 0.25], ["Cu", "16e", 0.6249, 0.6249, 0.6249]], "relaxed_in": "r²SCAN", "starting_structure": "a calculated one from the Alexandria database"}, "ground_state": {"method": "r²SCAN", "program": "our DFT code", "energy_above_hull_meV_per_atom": 26, "magnetic_order": "ferromagnetic"}, "notes_on_the_results": {"notes": ["Within 1.5 eV of the Fermi level the density of states, per eV and atom and averaged over about 0.1 eV, is highest (0.84) at the upper end of that range. Within 1.5 eV of the Fermi level it is lowest (0.32) at −1.05 eV.", "The rest of the states lies in shells that aren't named, such as most elements' outer s, or in no orbital, as between the atoms. At the Fermi level it is so large that the named shells are a poor description. Most metals' empty p shells aren't projected on, so their neighbours' counts and shares take in part of that weight."]}, "run_times": {"this_property": ["Our DFT code, r²SCAN single point with density of states (6 atoms, 9×9×9 k-mesh, 17×17×17 k-mesh for the density of states, spin-polarised): 83 s on 4 vCPUs (AMD EPYC).", "Our DFT code, r²SCAN single point with density of states (6 atoms, 14×14×14 k-mesh, 17×17×17 k-mesh for the density of states, spin-polarised): 40 s on 16 vCPUs (AMD EPYC).", "Together these used 16 vCPU-minutes."]}}